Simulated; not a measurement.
{"formula": "Ca6Sn2O", "space_group": "Fm-3m", "property": "relaxed structure and formation energy", "method": {"name": "r²SCAN", "program": "dft", "known_error": "On alloys and other crystals with few anions or none in our tests, it missed measured formation enthalpies by 0.05 eV per atom and volumes by 1.5% on average."}, "notes": ["A learned potential took the relaxation's first steps, and DFT finished it. No distortion of lower symmetry was looked for, except any that an order of spins or orbitals brings, so the crystal may be unstable against one.", "The values with spin–orbit coupling rest on a further run, with no atom moved. All the others leave it out.", "The hull is built from a list of measured and predicted phases of these elements, in the same method. Most of those were relaxed by a learned potential and then loosely by DFT, which in a few left the potential's cell as it was.", "The formation energy is relative to fcc Ca, grey Sn and O₂ molecules.", "Our list of phases has no other structure of this formula, so none was compared."], "caution": "Some of these results are doubtful; see the notes after them.", "structure": {"cell": {"a": 9.831}, "sites": [["Ca", "24e", 0.2442, 0, 0], ["Sn", "8c", 0.25, 0.25, 0.25], ["O", "4a", 0, 0, 0]], "relaxed_in": "r²SCAN", "before_relaxation": {"source": "a calculated one from the Alexandria database", "space_group": "Fm-3m", "cell": {"a": 9.889}, "sites": [["Ca", "24e", 0.2446, 0, 0], ["Sn", "8c", 0.25, 0.25, 0.25], ["O", "4a", 0, 0, 0]]}}, "values": {"formation_energy_eV_per_atom": -1.229, "energy_above_hull_meV_per_atom": 30, "cohesive_energy_eV_per_atom": 3.66, "band_gap_eV": 0.44, "gap_is_direct": false, "least_direct_gap_eV": 0.57, "density_g_per_cm3": 3.45, "volume_Å3_per_atom": 26.39, "magnetic_order": "none", "formation_energy_with_spin_orbit_eV_per_atom": -1.23, "band_gap_with_spin_orbit_eV": 0.43, "least_direct_gap_with_spin_orbit_eV": 0.47, "dimensions_of_bonding": 3, "is_polar": false, "nearest_neighbours_Å": {"Ca–O": 2.4, "Ca–Sn": 3.48}, "neighbours": {"Ca": "1 O at 2.40 Å, 4 Ca at 3.39 Å and 4 Sn at 3.48 Å", "Sn": "12 Ca at 3.48 Å [cuboctahedron]", "O": "6 Ca at 2.40 Å [OCa₆ octahedron]"}, "lowest_mixture_of_other_formulas": [{"formula": "Ca3SnO", "space_group": "Pm-3m", "share_of_atoms": 0.556, "formation_energy_eV_per_atom": -1.807, "structure_is_from": "the Materials Project"}, {"formula": "Ca2Sn", "space_group": "Pnma", "share_of_atoms": 0.333, "formation_energy_eV_per_atom": -0.766, "structure_is_from": "the Materials Project"}, {"formula": "Ca", "share_of_atoms": 0.111}], "energy_above_that_mixture_meV_per_atom": 30}, "notes_on_the_results": {"notes": ["With a gap as narrow as this crystal's, r²SCAN can put the wrong valley lowest, as it does in Ge.", "The relaxed crystal is itself among the listed phases, one from Alexandria.", "No moments survive from a start with parallel spins.", "The band gap is indirect, from a point near k = (0.17, 0.17, 0.17) to Γ. At their nearest, the two edges' k-points lie 0.18 Å⁻¹ apart. The least direct gap lies at Γ. Here k is in the reciprocal axes of the conventional cell.", "In r²SCAN, a gap as narrow as this crystal's is often half the real one, or less."]}, "run_times": {"relaxation_and_ground_state": ["The learned potential PET-MAD, first guess at the structure, which DFT may not use (9 atoms): 13 s on 4 vCPUs (AMD EPYC).", "r²SCAN single point, 3 runs (9 atoms): from 6 s (4×4×4 k-mesh) to 32 s (4×4×4 k-mesh, spin-polarised) on 4 vCPUs, summing to 45 s.", "r²SCAN relaxation (9 atoms, 5×5×5 k-mesh, 6 steps): 30 s on 4 vCPUs (AMD EPYC).", "r²SCAN single point with band energies, 2 runs (9 atoms, 5×5×5 k-mesh): 7 s (bands at 19 k-points) and 12 s (bands at 30 k-points) on 4 vCPUs (Intel Xeon).", "r²SCAN+SOC single point with band energies (9 atoms, 4×4×4 k-mesh, bands at 10 k-points): 55 s on 4 vCPUs (AMD EPYC).", "Together these used 11 vCPU-minutes."]}}